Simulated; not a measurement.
{"formula": "Ba2TiS4", "space_group": "P2_1/m", "property": "point defect", "of": {"defect": "Ta on Ti's site"}, "method": {"name": "HSE06 supercell at one k-point, with the atoms held where r²SCAN+rVV10 left them after a search in PBEsol, and corrected for its size", "program": "VASP 6.6.1, with our DFT code for the band gap and the permittivities, and pydefect 0.10.1 for the correction"}, "notes": ["Charges from +1 to −1 were calculated, in a supercell of 56 atoms whose images lie 11.5 Å apart. There, at one mean-value k-point, away from Γ, VASP relaxed ten defect structures with PBEsol, and then, with r²SCAN+rVV10, the best at each charge that the defect held. A relaxation stops, often at its first step in the second functional, once it is predicted to gain under 4 meV more in the first or 8 meV in the second, and that gain is counted. One that runs out of steps may have up to 50 meV left. The size correction (after Kumagai and Oba) uses a static permittivity of 9.8 to 15.8 by axis.", "Only the nearest neighbours are listed, so longer bonds may be left out.", "Spin–orbit coupling is left out, though it is strong in the 5d shell of Ta, so any level or spin that involves that shell is less sure.", "The remaining notes are on the crystal's structure and ground state.", "The gap in r²SCAN+rVV10 is typically 20 to 30% too narrow, by our tests."], "caution": "Some of these results are doubtful; see the notes after them.", "values": {"host_band_gap_eV": 3.3, "stable_charges": [1, 0], "further_charges_may_be_stable": true, "transition_levels": [{"charges": "+1/0", "above_valence_band_eV": 2.86, "below_conduction_band_eV": 0.44}]}, "structure": {"cell": {"a": 6.809, "b": 6.763, "c": 8.972, "beta": 109.54}, "sites": [["Ba", "2e", 0.2054, 0.25, 0.0388], ["Ba", "2e", 0.299, 0.25, 0.5794], ["Ti", "2e", 0.791, 0.25, 0.2116], ["S", "2e", 0.5777, 0.25, 0.3582], ["S", "2e", 0.63, 0.25, 0.9462], ["S", "4f", -0.0097, 0.0059, 0.7241]], "relaxed_in": "r²SCAN+rVV10", "starting_structure": "a calculated one from the Alexandria database"}, "ground_state": {"method": "r²SCAN+rVV10", "program": "our DFT code", "energy_above_hull_meV_per_atom": 0, "magnetic_order": "none"}, "notes_on_the_results": {"notes": ["VASP then ran HSE06 on three of the defect's structures and on the perfect cell, with the atoms held. Those are the states that were stable in r²SCAN or might become so, with any other spin that lay lowest in PBEsol but that neither of the two could hold, and the hybrid hasn't tested any other charge. The valence-band top is the perfect cell's highest level, moved by r²SCAN's step from its k-point to the true top, and the gap of 3.3 eV is HSE06's by our DFT code.", "As the Fermi level rises through the gap, the defect's charge goes from +1 to 0. (+1/0) lies 2.86 eV above the valence-band top and 0.44 eV below the conduction-band bottom. No negative state was found to be stable in the gap (but no starting structure put a second electron into the first one's distortion).", "Counting from the valence-band top, the study from r²SCAN+rVV10's energies, in the same gap, has (+1/0) at 2.69 eV. That study's energy at a charge of 0 isn't plain r²SCAN's, whose self-interaction tends to spread a carrier. The trapped electron's energy is taken from its orbital, as calculated in the same structure without that carrier.", "At a charge of +1, it has 4 S at 2.26 Å, where Ti had 4 S at 2.23 to 2.26 Å. At a charge of 0, with one unpaired electron and 73% of the atoms' spin on one Ta, it has 4 S at 2.29 to 2.32 Å, where Ti had 4 S at 2.23 to 2.26 Å.", "With self-interaction taken out, the study in r²SCAN traps an electron 0.61 eV from the conduction-band bottom, at a charge of 0. Methods can differ by half an eV or more on such a carrier, even on one structure.", "Where Ta has a partly filled d or f shell, its levels are less sure, since its structures and spins come from semilocal functionals, and a hybrid too can misplace such a shell. At a charge of −1 the extra electrons spread widely from each of the search's usual starting structures that settled in PBEsol, whose conduction band lies too low. So four distorted starting structures were relaxed again at a k-point where that band lies 0.10 eV higher. None gave a settled structure with those electrons localised in the gap. A DX centre isn't ruled out.", "HSE06 often makes so wide a gap too narrow, by a few tenths of an eV or, in the widest, by over 2 eV, so levels may lie further from one edge or both than is given, and one just inside the true gap may be missed.", "Another form of this crystal is 3 meV per atom lower, so this one may be unstable to a distortion that this supercell can't hold."], "on_the_method": {"known_error": "Twenty donors' levels were 0.13 eV from measured ones on average, but the eight deeper than 0.1 eV were 0.3 off and the worst 1.2."}}, "run_times": {"this_property": ["Our DFT code, r²SCAN single point, 2 runs (14 atoms): 12 s (24 k-points) and 25 s (96 k-points) on 4 vCPUs (AMD EPYC).", "Our DFT code, r²SCAN single point with band energies, 3 runs (14 atoms, 24 k-points): from 9 s (bands at 50 k-points) to 17 s (bands at 86 k-points) on 16 vCPUs (AMD EPYC), summing to 36 s.", "Our DFT code, r²SCAN single point with band energies (14 atoms, 24 k-points, bands at 10 k-points): 15 s on 4 vCPUs (AMD EPYC).", "Our DFT code, HSE06 single point with band energies (14 atoms, 24 k-points, bands at 3 k-points): 2.7 min on 16 vCPUs (AMD EPYC).", "Our DFT code, r²SCAN single point with band energies (14 atoms, 72 k-points, bands at 4 k-points): 21 s on 4 vCPUs (Intel Xeon).", "Our DFT code, r²SCAN DFPT Γ-point phonons, permittivity and Born charges with their ground state (14 atoms, 40 k-points, further k-points of its own for the field's response): 42 s on 16 vCPUs (AMD EPYC).", "pydefect, finite-size charge corrections, 19 runs: 2 to 5 s each on 4 vCPUs, summing to 47 s.", "Its runs, timed or not, include those on the perfect crystal, and the semilocal search for the defect's structures."]}}